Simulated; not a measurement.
{"material": "amorphous B₁O₀.₃₃N₀.₇₈ on Si", "family": "amorphous insulators on silicon, germanium and other cubic channels", "design": {"channel": "Si", "host": "B", "guest": null, "share": 0.2, "nitrogen": 0.7}, "what": "one periodic stack of amorphous B₁O₀.₃₃N₀.₇₈ and Si(001), with two interfaces", "formula": "B81N71O31Si88", "method": "A stack is periodic, with two abrupt interfaces on Si(001), and has no native oxide, interlayer, hydrogen or fixed charge. The insulator has just enough extra anions to take the electrons of the faces' cut bonds. The insulator was melted and quenched between the faces by the learned potential PET-MAD, with every mass set to 25 u, under restraints that keep the channel whole, its back bonds free of anions, the anions apart and the film unpolarised. Then r²SCAN relaxed it for up to about eight steps at one k-point, with the channel's inner planes held, and lined up the two sides by the potentials at their atoms. The insulator's edges are medians over 6 cells of the glass alone, which PET-MAD quenched and r²SCAN relaxed. They are from PBE0 with 1/ε∞ of exact exchange, in one snapshot of PET-MAD's zero-point and 300 K vibrations. The channel's edges are HSE06's at r²SCAN's lattice, with the valence edge raised as spin–orbit coupling raises r²SCAN's. The code is our DFT code, but for the channel's lattice and spin–orbit shift and the glass's ε∞, which are VASP's.", "check_against_measurements": {"summary": "This method failed its check, against internal photoemission from one group on 12 channels and photoemission from seven groups on silicon. Between channels, a change in the insulator's conduction edge over the channel's valence edge was 0.68 eV off (root mean square), where 0.5 was allowed and predicting no change gives 0.70. A change of insulator was 0.69 eV off for electrons, against 0.64, and 0.87 for holes, against 0.92. Without silica, both were about twice as far off as predicting no change. Against internal photoemission, the conduction edges of insulators other than silica lay 0.5 eV too low on silicon, on average, and 0.5 eV too high on germanium. Barriers for holes were 0.7 eV too high on average, and Al₂O₃'s and HfO₂'s on silicon 0.9 to 2.3 eV too high. Nine of the alloy channels weren't compared, SiGe among them. The channel's gap, which the barrier for electrons subtracts, is unchecked, as are the density, the permittivity and the bonds.", "properties": {}}, "caveats": ["The potential feels no long-range field, and it sets where the ions near the interface end up, and so the interface's dipole. Melting eight pairs again in r²SCAN moved their mean barriers by up to 0.7 eV, and the standard errors leave that out.", "A stack has a gap if r²SCAN gives it over 0.3 eV at its one k-point. The others are averaged in, and the mean is unsound if they are the majority.", "By our own rule, a cell is partly crystallised if its cations' strongest Bragg peak is over half a perfect crystal's. Glassy ones have 0.15 to 0.4 of it, and some lie between.", "The hybrid's gaps of these glasses can miss those of real films by about 2 eV either way. Silica's is 9.9 eV against a measured 8.9 (Afanas'ev and Stesmans, 2000)."], "this_stack": {"electron_barrier_ev": null, "hole_barrier_ev": null, "r2scan_gap_at_one_k_point_ev": 0.009}, "mean_of_all_stacks": {"electron_barrier_ev": null, "hole_barrier_ev": null, "percent_with_a_gap": 0.0}, "partly_crystallised": false, "strongest_bragg_peak_of_the_cations": 0.111, "mean_atom_of_the_channel_faces": {"bonds_to_insulator_anions": 1.875, "bonds_to_insulator_cations": 0.25, "bonds_along_the_face": 0.0, "share_with_under_four_bonds": 0.062}, "largest_force_left_ev_angstrom": 0.178, "quench_ps": 13.8, "structure_from_learned_potential": {"lattice_angstrom": [[10.88, 0.0, 0.0], [0.0, 10.88, 0.0], [0.0, 0.0, 32.833]], "sites_fractional": [["Si", 0.9857, 0.9627, 0.4151], ["Si", 0.2717, 0.2629, 0.4178], ["Si", 0.0277, 0.5243, 0.403], ["Si", 0.2275, 0.7146, 0.4122], ["Si", 0.5026, 0.0364, 0.4041], ["Si", 0.7441, 0.2288, 0.4129], ["Si", 0.4924, 0.4567, 0.4068], ["Si", 0.7539, 0.7598, 0.4207], ["Si", 0.1306, 0.3665, 0.3732], ["Si", 0.3607, 0.1363, 0.3668], ["Si", 0.1235, 0.8609, 0.3727], ["Si", 0.3767, 0.6128, 0.3722], ["Si", 0.6398, 0.3647, 0.368], ["Si", 0.8842, 0.114, 0.375], ["Si", 0.6223, 0.8751, 0.3751], ["Si", 0.8663, 0.6293, 0.3748], ["Si", 0.0007, 0.2455, 0.3326], ["Si", 0.2434, 0.9948, 0.3311], ["Si", 0.9958, 0.7458, 0.3309], ["Si", 0.2485, 0.4962, 0.3304], ["Si", 0.5003, 0.2506, 0.3286], ["Si", 0.7501, 0.9974, 0.3326], ["Si", 0.5002, 0.7475, 0.3329], ["Si", 0.7526, 0.5032, 0.3306], ["Si", 0.125, 0.125, 0.2899], ["Si", 0.375, 0.375, 0.2899], ["Si", 0.125, 0.625, 0.2899], ["Si", 0.375, 0.875, 0.2899], ["Si", 0.625, 0.125, 0.2899], ["Si", 0.875, 0.375, 0.2899], ["Si", 0.625, 0.625, 0.2899], ["Si", 0.875, 0.875, 0.2899], ["Si", 0.0, 0.0, 0.2485], ["Si", 0.25, 0.25, 0.2485], ["Si", 0.0, 0.5, 0.2485], ["Si", 0.25, 0.75, 0.2485], ["Si", 0.5, 0.0, 0.2485], ["Si", 0.75, 0.25, 0.2485], ["Si", 0.5, 0.5, 0.2485], ["Si", 0.75, 0.75, 0.2485], ["Si", 0.125, 0.375, 0.2071], ["Si", 0.375, 0.125, 0.2071], ["Si", 0.125, 0.875, 0.2071], ["Si", 0.375, 0.625, 0.2071], ["Si", 0.625, 0.375, 0.2071], ["Si", 0.875, 0.125, 0.2071], ["Si", 0.625, 0.875, 0.2071], ["Si", 0.875, 0.625, 0.2071], ["Si", 0.0, 0.25, 0.1657], ["Si", 0.25, 0.0, 0.1657], ["Si", 0.0, 0.75, 0.1657], ["Si", 0.25, 0.5, 0.1657], ["Si", 0.5, 0.25, 0.1657], ["Si", 0.75, 0.0, 0.1657], ["Si", 0.5, 0.75, 0.1657], ["Si", 0.75, 0.5, 0.1657], ["Si", 0.125, 0.125, 0.1243], ["Si", 0.375, 0.375, 0.1243], ["Si", 0.125, 0.625, 0.1243], ["Si", 0.375, 0.875, 0.1243], ["Si", 0.625, 0.125, 0.1243], ["Si", 0.875, 0.375, 0.1243], ["Si", 0.625, 0.625, 0.1243], ["Si", 0.875, 0.875, 0.1243], ["Si", 0.0033, 0.9953, 0.0824], ["Si", 0.2547, 0.2475, 0.0821], ["Si", 0.9959, 0.5045, 0.0829], ["Si", 0.2631, 0.7396, 0.086], ["Si", 0.4931, 0.0099, 0.0836], ["Si", 0.7496, 0.2453, 0.0799], ["Si", 0.5054, 0.4969, 0.0804], ["Si", 0.7488, 0.7489, 0.0823], ["Si", 0.1241, 0.3737, 0.0451], ["Si", 0.3831, 0.1346, 0.0364], ["Si", 0.1531, 0.8768, 0.0484], ["Si", 0.3777, 0.6211, 0.0398], ["Si", 0.6294, 0.3761, 0.0359], ["Si", 0.8685, 0.1054, 0.0389], ["Si", 0.6094, 0.8743, 0.0471], ["Si", 0.878, 0.6331, 0.0383], ["Si", 0.9828, 0.2575, 0.0073], ["Si", 0.2711, 0.9869, 0.999], ["Si", 0.0486, 0.7397, 0.0083], ["Si", 0.2295, 0.5126, 0.0013], ["Si", 0.4942, 0.2682, 0.9898], ["Si", 0.7396, 0.9661, 0.9997], ["Si", 0.4775, 0.7736, 0.9998], ["Si", 0.7764, 0.4854, 0.9947], ["B", 0.158, 0.3031, 0.8827], ["B", 0.1631, 0.632, 0.5419], ["N", 0.1877, 0.1869, 0.9018], ["O", 0.3053, 0.4257, 0.6684], ["N", 0.7105, 0.4352, 0.7379], ["O", 0.0967, 0.331, 0.6795], ["O", 0.6122, 0.2781, 0.8758], ["B", 0.5142, 0.9912, 0.4782], ["B", 0.793, 0.2328, 0.6475], ["O", 0.7254, 0.8218, 0.757], ["B", 0.453, 0.0092, 0.7263], ["B", 0.6128, 0.4268, 0.7038], ["O", 0.0284, 0.8219, 0.8482], ["O", 0.0772, 0.0092, 0.4517], ["O", 0.1423, 0.4088, 0.4718], ["B", 0.1747, 0.1351, 0.5451], ["N", 0.1409, 0.906, 0.7711], ["B", 0.6624, 0.6561, 0.9392], ["B", 0.1818, 0.7001, 0.7126], ["N", 0.9092, 0.8124, 0.9091], ["B", 0.0674, 0.4527, 0.5998], ["N", 0.9313, 0.8087, 0.784], ["O", 0.9109, 0.2835, 0.5177], ["B", 0.6327, 0.8146, 0.656], ["N", 0.6345, 0.7066, 0.6269], ["N", 0.5852, 0.0868, 0.4953], ["B", 0.3622, 0.7071, 0.7611], ["B", 0.3742, 0.3599, 0.6942], ["B", 0.3026, 0.4602, 0.7924], ["N", 0.9545, 0.4118, 0.8422], ["O", 0.4678, 0.6751, 0.8516], ["N", 0.8499, 0.6372, 0.7431], ["O", 0.2967, 0.724, 0.7254], ["N", 0.2054, 0.1098, 0.6626], ["B", 0.1902, 0.3775, 0.651], ["B", 0.6197, 0.6317, 0.6644], ["N", 0.282, 0.4524, 0.955], ["B", 0.5339, 0.7763, 0.7261], ["B", 0.4572, 0.4007, 0.4699], ["B", 0.7996, 0.2294, 0.5087], ["B", 0.3954, 0.6159, 0.8237], ["B", 0.8301, 0.7609, 0.7616], ["O", 0.3183, 0.6931, 0.7989], ["B", 0.6869, 0.4473, 0.6267], ["B", 0.4794, 0.9577, 0.5746], ["B", 0.0077, 0.4349, 0.8829], ["N", 0.3213, 0.7726, 0.4524], ["B", 0.4078, 0.9068, 0.9322], ["B", 0.8037, 0.488, 0.9118], ["B", 0.7153, 0.0207, 0.6795], ["B", 0.8935, 0.329, 0.6113], ["N", 0.9247, 0.4324, 0.9169], ["N", 0.5611, 0.4712, 0.4549], ["O", 0.4484, 0.3644, 0.9148], ["B", 0.1566, 0.295, 0.4892], ["B", 0.8193, 0.4216, 0.8414], ["N", 0.5121, 0.124, 0.7422], ["N", 0.5268, 0.8615, 0.4778], ["N", 0.9335, 0.2011, 0.7136], ["N", 0.663, 0.0136, 0.789], ["B", 0.0198, 0.8457, 0.8884], ["N", 0.3935, 0.3542, 0.434], ["B", 0.9823, 0.2435, 0.7481], ["N", 0.7972, 0.8375, 0.9749], ["N", 0.6471, 0.977, 0.9561], ["B", 0.4715, 0.7964, 0.8639], ["B", 0.4067, 0.8724, 0.4565], ["N", 0.874, 0.8624, 0.4411], ["B", 0.5919, 0.6319, 0.5961], ["B", 0.5419, 0.2785, 0.9108], ["B", 0.6925, 0.5009, 0.5494], ["N", 0.0246, 0.85, 0.9718], ["O", 0.0121, 0.4931, 0.7329], ["O", 0.5115, 0.9008, 0.731], ["N", 0.1099, 0.7309, 0.564], ["N", 0.3374, 0.018, 0.7047], ["O", 0.4765, 0.6631, 0.494], ["N", 0.7513, 0.2273, 0.4675], ["B", 0.0955, 0.4265, 0.7567], ["B", 0.728, 0.3357, 0.7703], ["N", 0.2853, 0.5702, 0.5502], ["N", 0.7703, 0.0154, 0.7216], ["B", 0.7232, 0.9514, 0.7557], ["O", 0.8128, 0.7684, 0.8452], ["B", 0.3638, 0.6242, 0.5811], ["B", 0.2631, 0.9889, 0.669], ["B", 0.3147, 0.7166, 0.9068], ["O", 0.567, 0.208, 0.8092], ["B", 0.9536, 0.3514, 0.95], ["B", 0.1683, 0.9725, 0.8034], ["N", 0.5036, 0.3604, 0.7108], ["N", 0.8825, 0.3681, 0.9865], ["N", 0.1375, 0.4286, 0.8937], ["B", 0.3657, 0.6715, 0.4758], ["N", 0.9292, 0.2334, 0.6392], ["B", 0.6757, 0.8334, 0.9494], ["N", 0.1274, 0.2606, 0.5318], ["N", 0.6726, 0.681, 0.4594], ["N", 0.595, 0.7328, 0.691], ["O", 0.2101, 0.2898, 0.6187], ["N", 0.536, 0.8884, 0.8438], ["N", 0.7652, 0.3418, 0.6226], ["B", 0.9062, 0.8324, 0.9523], ["N", 0.393, 0.4872, 0.8178], ["N", 0.1468, 0.5033, 0.6244], ["B", 0.2035, 0.1666, 0.6233], ["O", 0.1084, 0.9134, 0.9073], ["O", 0.3001, 0.5609, 0.4784], ["N", 0.3707, 0.8939, 0.5813], ["B", 0.7952, 0.148, 0.7156], ["N", 0.6692, 0.9328, 0.6539], ["N", 0.0708, 0.7122, 0.7363], ["B", 0.5601, 0.0638, 0.9415], ["O", 0.7258, 0.2183, 0.7545], ["N", 0.7311, 0.5385, 0.945], ["B", 0.4628, 0.2362, 0.7274], ["N", 0.0273, 0.3152, 0.7763], ["N", 0.1972, 0.039, 0.8353], ["N", 0.3726, 0.8793, 0.9752], ["B", 0.0364, 0.3245, 0.8205], ["O", 0.4138, 0.4072, 0.5107], ["N", 0.1637, 0.043, 0.9642], ["B", 0.2174, 0.5053, 0.9182], ["N", 0.2394, 0.6273, 0.9083], ["B", 0.1747, 0.14, 0.8575], ["B", 0.0237, 0.786, 0.5429], ["O", 0.1015, 0.5919, 0.5078], ["B", 0.2678, 0.9736, 0.5972], ["N", 0.213, 0.4521, 0.7655], ["N", 0.2546, 0.9058, 0.6363], ["B", 0.6339, 0.0933, 0.5366], ["B", 0.9966, 0.2545, 0.6762], ["B", 0.7774, 0.5386, 0.7407], ["B", 0.1334, 0.1608, 0.9408], ["B", 0.8014, 0.7749, 0.8872], ["N", 0.9401, 0.8379, 0.5186], ["B", 0.3894, 0.3797, 0.9518], ["O", 0.129, 0.6214, 0.9902], ["O", 0.1782, 0.0498, 0.5137], ["N", 0.2109, 0.0901, 0.5854], ["N", 0.6648, 0.5162, 0.5897], ["B", 0.2858, 0.1388, 0.6968], ["N", 0.1268, 0.2626, 0.8425], ["N", 0.1961, 0.2022, 0.4601], ["B", 0.0052, 0.3074, 0.5435], ["N", 0.125, 0.6072, 0.4332], ["N", 0.0388, 0.2454, 0.9571], ["O", 0.7383, 0.1689, 0.54], ["N", 0.4127, 0.0029, 0.4474], ["O", 0.4572, 0.0179, 0.9216], ["B", 0.0548, 0.8158, 0.7646], ["N", 0.9797, 0.3844, 0.5803], ["B", 0.3392, 0.5038, 0.5172], ["N", 0.6148, 0.1352, 0.4212], ["B", 0.986, 0.6143, 0.7366], ["B", 0.9226, 0.8003, 0.8267], ["N", 0.7308, 0.1591, 0.6751], ["N", 0.5713, 0.0264, 0.5662], ["O", 0.4876, 0.6979, 0.7548], ["N", 0.6923, 0.7536, 0.9102], ["O", 0.1618, 0.6626, 0.6732], ["B", 0.1013, 0.9338, 0.9485], ["N", 0.7325, 0.3556, 0.8142], ["N", 0.7093, 0.5086, 0.5109], ["N", 0.3084, 0.681, 0.6166], ["B", 0.6062, 0.1337, 0.7761], ["B", 0.1537, 0.0827, 0.474], ["N", 0.5667, 0.1996, 0.9462], ["B", 0.6535, 0.5459, 0.4748], ["N", 0.3936, 0.8143, 0.9011], ["B", 0.1542, 0.5392, 0.4732], ["B", 0.6, 0.9466, 0.8182], ["B", 0.6319, 0.2818, 0.8346], ["N", 0.6375, 0.4982, 0.6656], ["N", 0.3386, 0.2454, 0.7121], ["O", 0.4858, 0.6341, 0.5732], ["B", 0.9059, 0.8486, 0.4812], ["N", 0.5881, 0.726, 0.9676], ["B", 0.5708, 0.7399, 0.4791], ["B", 0.3231, 0.8113, 0.6159], ["O", 0.7641, 0.4896, 0.8719], ["B", 0.2083, 0.6193, 0.6386], ["B", 0.6438, 0.1505, 0.4635]]}, "structure_after_r2scan": {"lattice_angstrom": [[10.88, 0.0, 0.0], [0.0, 10.88, 0.0], [0.0, 0.0, 32.833]], "sites_fractional": [["Si", 0.9825, 0.965, 0.4166], ["Si", 0.2673, 0.2696, 0.4185], ["Si", 0.0278, 0.533, 0.4008], ["Si", 0.2259, 0.7225, 0.412], ["Si", 0.4977, 0.0376, 0.4047], ["Si", 0.7367, 0.2283, 0.4146], ["Si", 0.4893, 0.461, 0.4088], ["Si", 0.7488, 0.7651, 0.4225], ["Si", 0.1285, 0.3692, 0.3729], ["Si", 0.3575, 0.1401, 0.3677], ["Si", 0.1198, 0.8661, 0.3727], ["Si", 0.3758, 0.6164, 0.3732], ["Si", 0.636, 0.3675, 0.3697], ["Si", 0.8804, 0.1163, 0.3766], ["Si", 0.6192, 0.8772, 0.3761], ["Si", 0.8578, 0.6318, 0.3756], ["Si", 0.9993, 0.2451, 0.3326], ["Si", 0.2433, 0.9968, 0.331], ["Si", 0.9953, 0.7453, 0.3312], ["Si", 0.2496, 0.4988, 0.3305], ["Si", 0.5, 0.2511, 0.329], ["Si", 0.7489, 0.9978, 0.333], ["Si", 0.5005, 0.7481, 0.3328], ["Si", 0.7506, 0.5018, 0.3306], ["Si", 0.125, 0.125, 0.2899], ["Si", 0.375, 0.375, 0.2899], ["Si", 0.125, 0.625, 0.2899], ["Si", 0.375, 0.875, 0.2899], ["Si", 0.625, 0.125, 0.2899], ["Si", 0.875, 0.375, 0.2899], ["Si", 0.625, 0.625, 0.2899], ["Si", 0.875, 0.875, 0.2899], ["Si", 0.0, 0.0, 0.2485], ["Si", 0.25, 0.25, 0.2485], ["Si", 0.0, 0.5, 0.2485], ["Si", 0.25, 0.75, 0.2485], ["Si", 0.5, 0.0, 0.2485], ["Si", 0.75, 0.25, 0.2485], ["Si", 0.5, 0.5, 0.2485], ["Si", 0.75, 0.75, 0.2485], ["Si", 0.125, 0.375, 0.2071], ["Si", 0.375, 0.125, 0.2071], ["Si", 0.125, 0.875, 0.2071], ["Si", 0.375, 0.625, 0.2071], ["Si", 0.625, 0.375, 0.2071], ["Si", 0.875, 0.125, 0.2071], ["Si", 0.625, 0.875, 0.2071], ["Si", 0.875, 0.625, 0.2071], ["Si", 0.0, 0.25, 0.1657], ["Si", 0.25, 0.0, 0.1657], ["Si", 0.0, 0.75, 0.1657], ["Si", 0.25, 0.5, 0.1657], ["Si", 0.5, 0.25, 0.1657], ["Si", 0.75, 0.0, 0.1657], ["Si", 0.5, 0.75, 0.1657], ["Si", 0.75, 0.5, 0.1657], ["Si", 0.125, 0.125, 0.1243], ["Si", 0.375, 0.375, 0.1243], ["Si", 0.125, 0.625, 0.1243], ["Si", 0.375, 0.875, 0.1243], ["Si", 0.625, 0.125, 0.1243], ["Si", 0.875, 0.375, 0.1243], ["Si", 0.625, 0.625, 0.1243], ["Si", 0.875, 0.875, 0.1243], ["Si", 0.0009, 0.9982, 0.083], ["Si", 0.2525, 0.2506, 0.0825], ["Si", 0.9938, 0.5076, 0.0829], ["Si", 0.2606, 0.742, 0.0861], ["Si", 0.4908, 0.0124, 0.084], ["Si", 0.7484, 0.2477, 0.0801], ["Si", 0.5047, 0.4976, 0.0808], ["Si", 0.7473, 0.7508, 0.0828], ["Si", 0.1233, 0.3779, 0.0453], ["Si", 0.3821, 0.14, 0.0371], ["Si", 0.15, 0.8812, 0.0495], ["Si", 0.377, 0.6238, 0.0406], ["Si", 0.6283, 0.3781, 0.0358], ["Si", 0.8684, 0.1096, 0.0389], ["Si", 0.61, 0.8784, 0.0481], ["Si", 0.8768, 0.6395, 0.0379], ["Si", 0.9826, 0.263, 0.0076], ["Si", 0.2696, 0.9915, 0.0015], ["Si", 0.0467, 0.7477, 0.0082], ["Si", 0.227, 0.5186, 0.0017], ["Si", 0.4898, 0.2741, 0.9898], ["Si", 0.738, 0.9697, 0.0001], ["Si", 0.4755, 0.7779, 0.0014], ["Si", 0.7762, 0.4898, 0.9955], ["B", 0.1525, 0.3043, 0.8836], ["B", 0.1484, 0.6371, 0.5417], ["N", 0.196, 0.1937, 0.9036], ["O", 0.2947, 0.4417, 0.6685], ["N", 0.6917, 0.4553, 0.74], ["O", 0.0885, 0.345, 0.68], ["O", 0.6063, 0.2808, 0.8758], ["B", 0.5062, 0.9961, 0.4795], ["B", 0.7826, 0.2523, 0.6492], ["O", 0.709, 0.8395, 0.759], ["B", 0.4311, 0.0204, 0.7273], ["B", 0.5973, 0.4437, 0.7059], ["O", 0.9945, 0.8971, 0.8466], ["O", 0.0726, 0.0121, 0.4533], ["O", 0.1265, 0.4166, 0.47], ["B", 0.1659, 0.1489, 0.5448], ["N", 0.1393, 0.9055, 0.7762], ["B", 0.66, 0.6605, 0.9401], ["B", 0.1691, 0.7061, 0.7154], ["N", 0.8934, 0.841, 0.9085], ["B", 0.0556, 0.4692, 0.6], ["N", 0.9174, 0.8332, 0.7829], ["O", 0.8962, 0.2916, 0.5201], ["B", 0.6124, 0.8306, 0.6585], ["N", 0.6108, 0.7275, 0.6287], ["N", 0.5717, 0.0943, 0.4971], ["B", 0.3506, 0.7129, 0.7635], ["B", 0.3615, 0.3735, 0.6941], ["B", 0.2838, 0.4667, 0.7949], ["N", 0.9483, 0.4125, 0.8429], ["O", 0.4519, 0.6772, 0.8551], ["N", 0.8354, 0.655, 0.7449], ["O", 0.2852, 0.7266, 0.7277], ["N", 0.192, 0.1254, 0.6616], ["B", 0.1792, 0.3927, 0.6514], ["B", 0.6021, 0.6495, 0.6664], ["N", 0.2775, 0.4598, 0.9551], ["B", 0.5181, 0.7901, 0.729], ["B", 0.4504, 0.4076, 0.4721], ["B", 0.7882, 0.2347, 0.5105], ["B", 0.3823, 0.62, 0.8263], ["B", 0.8157, 0.7797, 0.7617], ["O", 0.3062, 0.6975, 0.8014], ["B", 0.6737, 0.4674, 0.629], ["B", 0.4642, 0.9631, 0.5731], ["B", 0.0043, 0.4398, 0.8826], ["N", 0.3143, 0.7772, 0.4534], ["B", 0.4003, 0.9103, 0.9343], ["B", 0.8037, 0.4958, 0.9128], ["B", 0.7007, 0.0426, 0.6827], ["B", 0.8812, 0.3478, 0.6121], ["N", 0.9263, 0.4435, 0.9178], ["N", 0.556, 0.4762, 0.4569], ["O", 0.4453, 0.3723, 0.9149], ["B", 0.142, 0.3031, 0.4882], ["B", 0.8138, 0.4276, 0.8423], ["N", 0.4886, 0.1356, 0.7445], ["N", 0.5171, 0.8667, 0.4812], ["N", 0.9351, 0.2024, 0.712], ["N", 0.6357, 0.0258, 0.7917], ["B", 0.9923, 0.8964, 0.8875], ["N", 0.3883, 0.3601, 0.4356], ["B", 0.9795, 0.244, 0.7471], ["N", 0.7946, 0.8389, 0.9768], ["N", 0.6433, 0.9821, 0.9578], ["B", 0.4548, 0.7993, 0.8666], ["B", 0.3987, 0.8766, 0.4582], ["N", 0.8705, 0.8654, 0.4424], ["B", 0.5742, 0.6502, 0.5975], ["B", 0.537, 0.2834, 0.9106], ["B", 0.6816, 0.5177, 0.5521], ["N", 0.0216, 0.854, 0.9702], ["O", 0.989, 0.5008, 0.7373], ["O", 0.4891, 0.9126, 0.7337], ["N", 0.0869, 0.7264, 0.5656], ["N", 0.3179, 0.031, 0.7048], ["O", 0.4678, 0.6661, 0.4942], ["N", 0.7417, 0.2309, 0.469], ["B", 0.0752, 0.4328, 0.7591], ["B", 0.7246, 0.3507, 0.7704], ["N", 0.2718, 0.5789, 0.5507], ["N", 0.7537, 0.0339, 0.7245], ["B", 0.7022, 0.9688, 0.7577], ["O", 0.7959, 0.7987, 0.8446], ["B", 0.3471, 0.6367, 0.5818], ["B", 0.2458, 0.0036, 0.6683], ["B", 0.2952, 0.7233, 0.9089], ["O", 0.5504, 0.2319, 0.8077], ["B", 0.956, 0.3611, 0.9503], ["B", 0.1753, 0.9756, 0.8067], ["N", 0.4895, 0.3728, 0.7119], ["N", 0.8833, 0.3738, 0.9872], ["N", 0.135, 0.4305, 0.8928], ["B", 0.3576, 0.6747, 0.4762], ["N", 0.9177, 0.2531, 0.6398], ["B", 0.6715, 0.8359, 0.9513], ["N", 0.1137, 0.2712, 0.5307], ["N", 0.6649, 0.688, 0.4608], ["N", 0.5813, 0.7492, 0.6941], ["O", 0.1998, 0.3069, 0.6183], ["N", 0.522, 0.8905, 0.8474], ["N", 0.7531, 0.3628, 0.6249], ["B", 0.9004, 0.8412, 0.952], ["N", 0.3779, 0.4923, 0.8192], ["N", 0.1309, 0.5186, 0.6262], ["B", 0.1926, 0.184, 0.6227], ["O", 0.0808, 0.9584, 0.9082], ["O", 0.29, 0.5652, 0.4789], ["N", 0.3526, 0.9055, 0.5797], ["B", 0.7887, 0.167, 0.7181], ["N", 0.6458, 0.9517, 0.6589], ["N", 0.0598, 0.7176, 0.7403], ["B", 0.5553, 0.0673, 0.9427], ["O", 0.7495, 0.2433, 0.7533], ["N", 0.7309, 0.5449, 0.9466], ["B", 0.4448, 0.2501, 0.7282], ["N", 0.0178, 0.3143, 0.7771], ["N", 0.2168, 0.0474, 0.836], ["N", 0.3715, 0.884, 0.9783], ["B", 0.0258, 0.3211, 0.8214], ["O", 0.4044, 0.415, 0.5123], ["N", 0.1624, 0.0513, 0.9674], ["B", 0.209, 0.5107, 0.9183], ["N", 0.2159, 0.6367, 0.9104], ["B", 0.1787, 0.1436, 0.8596], ["B", 0.0022, 0.786, 0.5452], ["O", 0.0911, 0.6012, 0.5061], ["B", 0.2548, 0.9892, 0.5966], ["N", 0.1918, 0.4617, 0.7692], ["N", 0.2393, 0.9208, 0.6353], ["B", 0.6227, 0.0977, 0.538], ["B", 0.9919, 0.2634, 0.6758], ["B", 0.7574, 0.5594, 0.7417], ["B", 0.1389, 0.1697, 0.9422], ["B", 0.7885, 0.7957, 0.8867], ["N", 0.9207, 0.846, 0.5217], ["B", 0.3849, 0.3867, 0.9515], ["O", 0.1259, 0.6273, 0.9923], ["O", 0.1742, 0.0615, 0.5141], ["N", 0.2009, 0.1067, 0.5852], ["N", 0.6515, 0.5378, 0.5921], ["B", 0.2705, 0.1535, 0.6962], ["N", 0.1094, 0.2546, 0.8455], ["N", 0.1869, 0.2098, 0.4598], ["B", 0.9932, 0.3206, 0.5443], ["N", 0.1217, 0.615, 0.4319], ["N", 0.042, 0.2537, 0.958], ["O", 0.7269, 0.1729, 0.5416], ["N", 0.4069, 0.0051, 0.4474], ["O", 0.4522, 0.0194, 0.9239], ["B", 0.0443, 0.8241, 0.7671], ["N", 0.9686, 0.399, 0.5805], ["B", 0.328, 0.511, 0.5184], ["N", 0.608, 0.1364, 0.4226], ["B", 0.9693, 0.6237, 0.7397], ["B", 0.8999, 0.8453, 0.8254], ["N", 0.7212, 0.1763, 0.6765], ["N", 0.5621, 0.0281, 0.5679], ["O", 0.4761, 0.7094, 0.7578], ["N", 0.6871, 0.7589, 0.9117], ["O", 0.1475, 0.6784, 0.6752], ["B", 0.0914, 0.9508, 0.9497], ["N", 0.7245, 0.3667, 0.8154], ["N", 0.7011, 0.5207, 0.5136], ["N", 0.2916, 0.6943, 0.6171], ["B", 0.5626, 0.136, 0.7811], ["B", 0.1487, 0.0899, 0.4744], ["N", 0.5585, 0.2034, 0.9463], ["B", 0.6467, 0.5533, 0.4769], ["N", 0.3764, 0.8197, 0.9036], ["B", 0.1461, 0.5465, 0.4725], ["B", 0.581, 0.9519, 0.8211], ["B", 0.6238, 0.2962, 0.8344], ["N", 0.621, 0.5172, 0.6676], ["N", 0.3223, 0.2597, 0.7122], ["O", 0.4696, 0.6493, 0.5741], ["B", 0.8962, 0.8532, 0.4833], ["N", 0.5855, 0.729, 0.9694], ["B", 0.5611, 0.7458, 0.4805], ["B", 0.3051, 0.8245, 0.6152], ["O", 0.7616, 0.4977, 0.8735], ["B", 0.191, 0.6345, 0.6399], ["B", 0.6329, 0.1553, 0.4652]]}, "definitions": "The barrier for holes is the channel's valence edge less the insulator's, and that for electrons is the insulator's conduction edge less the channel's. By our own rule, the glass's valence edge passes over one filled level for every 20 anions, which in oxides usually puts it 0.2 to 0.7 eV under the highest, and with nitrogen can put it further. Its conduction edge passes over up to as many empty levels that are spread over fewer than ten atoms.", "notes_on_the_results": {"why_null": "Most of this design's stacks have no gap, so charge can cross their interfaces and pin the line-up. The mean barriers are left null, as are those of each stack with no gap."}, "run_times": ["r²SCAN and HSE06 on the channel's crystal in our DFT code (8 atoms): 26 s on 16 vCPUs (Intel Xeon).", "melt, quench and vibrations of the glass with PET-MAD, 6 runs (150 atoms): 3,141 to 7,347 s each on 4 vCPUs (AMD EPYC).", "r²SCAN relaxation of the glass in our DFT code, 6 runs (150 atoms): 185 to 853 s each on 16 vCPUs (AMD EPYC, Intel Xeon).", "levels of the glass in our DFT code, once with HSE06 and twice with dielectric-dependent PBE0, 6 runs (150 atoms): 237 to 1,122 s each on 16 vCPUs (AMD EPYC, Intel Xeon).", "melt and quench of the insulator on the channel with PET-MAD, 10 runs (271 atoms): 651 to 1,936 s each on 16 vCPUs (AMD EPYC, Intel Xeon).", "r²SCAN relaxation of the stack in our DFT code, 10 runs (271 atoms): 201 to 418 s each on 16 vCPUs (Intel Xeon)."]}